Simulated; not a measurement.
{"formula": "ZrRhGa5", "space_group": "P4/mmm", "property": "relaxed structure and formation energy", "method": {"name": "r²SCAN", "program": "dft", "known_error": "On alloys and other crystals with few anions or none in our tests, it missed measured formation enthalpies by 0.05 eV per atom and volumes by 1.5% on average. Its competing phases and elements may have used one too. Put on one zero, their energies agreed within 0.13 meV per atom in nine of ten, but about one magnetic run in fifty ended in another state."}, "notes": ["A learned potential took the relaxation's first steps, and DFT finished it. No distortion of lower symmetry was looked for, except any that an order of spins or orbitals brings, so the crystal may be unstable against one.", "The hull is built from a list of measured and predicted phases of these elements, in the same method. Most of those were relaxed by a learned potential and then loosely by DFT, which in a few left the potential's cell as it was.", "In our tests the cohesive energies of 22 transition metals missed by 0.4 eV per atom on average, and a compound carries its elements' errors in proportion.", "The states at the Fermi level are averaged over about 0.1 eV.", "A label such as Ga1 counts that element's sites, in the structure's order.", "The formation energy is relative to ω-Zr (lower in r²SCAN than its usual form), fcc Rh and α-Ga.", "Our list of phases has no other structure of this formula, so none was compared."], "values": {"formation_energy_eV_per_atom": -0.557, "energy_above_hull_meV_per_atom": 0, "cohesive_energy_eV_per_atom": 4.17, "band_gap_eV": 0.0, "states_at_fermi_level_per_eV_per_atom": 0.31, "unenhanced_sommerfeld_coefficient_mJ_per_K2_per_mol_of_atoms": 0.73, "density_g_per_cm3": 7.66, "volume_Å3_per_atom": 16.82, "magnetic_order": "none", "dimensions_of_bonding": 3, "is_polar": false, "nearest_neighbours_Å": {"Rh–Ga": 2.51, "Ga–Ga": 2.74, "Zr–Ga": 2.88}, "neighbours": {"Zr": "12 Ga (8 at 2.88 and 4 at 2.97 Å) and 2 Rh at 3.34 Å", "Rh": "8 Ga at 2.51 Å and 2 Zr at 3.34 Å", "Ga1": "8 Ga at 2.88 Å and 4 Zr at 2.97 Å [cuboctahedron]", "Ga2": "2 Rh at 2.51 Å, 7 Ga (1 at 2.74, 2 at 2.88 and 4 at 2.97 Å) and 2 Zr at 2.88 Å"}, "lowest_mixture_of_other_formulas": [{"formula": "Zr2Rh3Ga9", "space_group": "Cmcm", "share_of_atoms": 0.51, "formation_energy_eV_per_atom": -0.665, "structure_is_by_analogy": true}, {"formula": "ZrGa3", "space_group": "I4/mmm", "share_of_atoms": 0.28, "formation_energy_eV_per_atom": -0.521, "structure_is_from": "the Materials Project"}, {"formula": "Rh4Ga21", "space_group": "Cmce", "share_of_atoms": 0.21, "formation_energy_eV_per_atom": -0.308, "structure_is_from": "the Materials Project"}], "energy_above_that_mixture_meV_per_atom": -7}, "structure": {"cell": {"a": 4.199, "c": 6.677}, "sites": [["Zr", "1a", 0, 0, 0], ["Rh", "1b", 0, 0, 0.5], ["Ga", "1c", 0.5, 0.5, 0], ["Ga", "4i", 0, 0.5, 0.2951]], "relaxed_in": "r²SCAN", "before_relaxation": {"source": "a calculated one, made by putting other elements into a structure from the Materials Project or the Crystallography Open Database and relaxing it with the learned potential PET-OMat", "space_group": "P4/mmm", "cell": {"a": 4.271, "c": 6.664}, "sites": [["Zr", "1a", 0, 0, 0], ["Rh", "1b", 0, 0, 0.5], ["Ga", "1c", 0.5, 0.5, 0], ["Ga", "4i", 0, 0.5, 0.2941]]}}, "notes_on_the_results": {"notes": ["The relaxed crystal is itself among the listed phases, one built by analogy with a form of ZrCoGa₅.", "No lower state came from starting with parallel or opposed spins."]}, "run_times": {"relaxation_and_ground_state": ["The learned potential PET-MAD, first guess at the structure, which DFT may not use (7 atoms): 11 s on 4 vCPUs (Intel Xeon).", "r²SCAN single point, 10 runs: from 6 s (7 atoms, 288 k-points, light settings) to 34 s (14 atoms, 144 k-points, spin-polarised, light settings) on 4 vCPUs (AMD EPYC), summing to 2.7 min.", "r²SCAN relaxation (7 atoms, 384 k-points, 5 steps): 14 s on 4 vCPUs (AMD EPYC).", "r²SCAN relaxation (7 atoms, 720 k-points, 4 steps): 10 s on 16 vCPUs (AMD EPYC).", "r²SCAN single point with band energies (7 atoms, 384 k-points, bands at 186 k-points): 20 s on 4 vCPUs (AMD EPYC).", "Together these used 16 vCPU-minutes."]}}